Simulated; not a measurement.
{"material": "GaN with Ca on 16.7% of the cation sites and Zr on 16.7% of the cation sites, as a (0001) film at -2% biaxial strain", "wanted": "its permittivity, stiffness and piezoelectric constants", "series": ["GaN with 8 X on cation sites and 8 Zr on cation sites, in a cell of 48 formula units, as a film at -2% strain: the element X changes", "GaN with 8 Ca on cation sites and 8 X on cation sites, in a cell of 48 formula units, as a film at -2% strain: the element X changes", "GaN with n Ca on cation sites and n Zr on cation sites, in a cell of 48 formula units, as a film at -2% strain: the number n changes", "GaN with 8 Ca on cation sites and 8 Zr on cation sites, in a cell of 48 formula units, as a film: the strain changes"], "method": "Plane-wave PAW DFT in our DFT code, at 0 K, in a neutral periodic cell of 48 formula units, Ga32Ca8Zr8N48, with a smooth cutoff centred at 570 eV (510 in HSE06). Structures were searched with the learned potential PET-MAD, and relaxed on the forces of r²SCAN+rVV10. The cations are in one fixed quasi-random arrangement. The film is a bulk cell with no surfaces, whose plane is held at this strain from the same composition's stress-free wurtzite phase (positive is tensile). Its height is free. Values in r²SCAN, PBEsol and LDA are each relaxed again in that functional, on its own lattice. Gaps are between the last filled and the first empty level on four k-points that include Γ, after a search for lower electronic states, and HSE06's are on the r²SCAN+rVV10 structures. Optical permittivities and Born charges are by perturbation theory, on k-points that our DFT code refines. The ions' harmonic response, the stiffness and the Berry phases are by finite differences on a shifted 2×2×2 k-mesh.", "definitions": "Permittivities are relative and at fixed strain, stiffnesses are at fixed field, and piezoelectric constants are the proper ones. All are those of one domain, with no part from moving walls, hopping defects or a change of phase. Axis 3 is c, from a cation to the anion that it bonds along c, and the tensors are averaged about it. d33f = e33/C33 and e31f = e31 − e33·C13/C33 are a clamped film's, kt² = e33²/(e33² + ε₀·ε33·C33), and the sound speed is the longitudinal one at open circuit. Stiffnesses are the slopes of the stress in the strained state, and C13 is that of σ3. The effective polar frequency is that at which one vibration with all the Born charges' strength would give the ions' part of the permittivity. The shifts are means along axis 3, for a field or a strain along it, and linearity is tested only there. Coordinations are Hoppe's effective ones.", "known_errors": ["Mean errors of r²SCAN+rVV10 against measurements at room temperature, with marks that were set beforehand: undoped wurtzites' stiffness, 5% on 15 values (mark 10%); undoped wurtzites' piezoelectric constants, 17% on 6 values (mark 20%); undoped wurtzites' static permittivity, 8% on 5 values (mark 15%); d33 in wurtzite alloys other than AlScN, 57% on 4 values (mark 30%), which misses; their gain in d33, 37% on 6 changes with doping (mark 50%); wurtzites' optical permittivity, 12% on 11 values (mark 10%) and 37% on 5 changes with doping (mark 50%), which misses.", "For GaN alone, the sizes were off by these amounts: static permittivity +0 to +1% (2 values); stiffness −2 to +5% (5 values); optical permittivity +1% (1 value).", "Most alloys' measured values are films' or resonators', and laboratories differ by up to about half, so that error may not all be the method's. Strained films, GaN's piezoelectric constants and hosts other than AlN, GaN and ZnO weren't checked against measurements.", "Against denser k-meshes, in three alloys, the semilocal permittivities, stiffnesses and e33 moved by 0.2% at most, and the shears' e by under 2%.", "In 8 polar cells VASP, along our DFT code's patterns of shifts, differed on average by 12.6% in the ions' part of ε33, 1.2% in e33 and 0.3% in C33.", "In 12 nitride alloys, the standard deviation between two or three quasi-random arrangements was 0 to 8% in e33, 1 to 12% in d33f and 0 to 5% in ε33."], "phases": {"wurtzite": {"static_permittivity_33": {"r²SCAN+rVV10": 13.24, "r²SCAN": 13.41, "PBEsol": 14.01, "LDA": 13.53}, "static_permittivity_11": {"r²SCAN+rVV10": 11.4, "r²SCAN": 11.39, "PBEsol": 12.05, "LDA": 11.83}, "optical_permittivity_33": {"r²SCAN+rVV10": 6.08, "r²SCAN": 6.05, "PBEsol": 6.66, "LDA": 6.57}, "optical_permittivity_11": {"r²SCAN+rVV10": 5.91, "r²SCAN": 5.88, "PBEsol": 6.48, "LDA": 6.39}, "e33_C_per_m2": {"r²SCAN+rVV10": 0.93, "r²SCAN": 0.83, "PBEsol": 0.89, "LDA": 0.99}, "e31_C_per_m2": {"r²SCAN+rVV10": -0.74, "r²SCAN": -0.71, "PBEsol": -0.71, "LDA": -0.76}, "e15_C_per_m2": {"r²SCAN+rVV10": -0.47, "r²SCAN": -0.44, "PBEsol": -0.45, "LDA": -0.49}, "d33f_pm_per_V": {"r²SCAN+rVV10": 3.6, "r²SCAN": 3.27, "PBEsol": 3.63, "LDA": 3.8}, "e31f_C_per_m2": {"r²SCAN+rVV10": -1.17, "r²SCAN": -1.08, "PBEsol": -1.12, "LDA": -1.23}, "thickness_coupling_kt2_percent": {"r²SCAN+rVV10": 2.8, "r²SCAN": 2.2, "PBEsol": 2.5, "LDA": 3.0}, "C33_GPa": {"r²SCAN+rVV10": 257, "r²SCAN": 255, "PBEsol": 245, "LDA": 260}, "C11_GPa": {"r²SCAN+rVV10": 249, "r²SCAN": 250, "PBEsol": 239, "LDA": 250}, "C12_GPa": {"r²SCAN+rVV10": 132, "r²SCAN": 130, "PBEsol": 127, "LDA": 135}, "C13_GPa": {"r²SCAN+rVV10": 120, "r²SCAN": 115, "PBEsol": 114, "LDA": 125}, "C44_GPa": {"r²SCAN+rVV10": 53, "r²SCAN": 54, "PBEsol": 50, "LDA": 52}, "sound_speed_along_c_km_per_s": {"r²SCAN+rVV10": 6.99, "r²SCAN": 6.96, "PBEsol": 6.82, "LDA": 6.95}, "gap_eV": {"r²SCAN+rVV10": 1.78, "r²SCAN": 1.78, "PBEsol": 1.39, "LDA": 1.52, "HSE06": 2.56}, "lattice_constants_A": {"r²SCAN+rVV10": [3.288, 5.398], "r²SCAN": [3.296, 5.412], "PBEsol": [3.289, 5.4], "LDA": [3.259, 5.35]}, "what_explains_them_in_r²SCAN+rVV10": {"c_over_a": 1.642, "mean_u": 0.3772, "least_and_most_buckling_of_a_column_A": [0.4, 0.81], "volume_per_cation_site_A3": 25.28, "density_g_per_cm3": 5.411, "by_element": {"Ga": {"coordination": 3.9, "bond_A": 1.95, "bader_charge_e": 1.63, "born_charge_11_33_e": [2.7, 2.81], "shift_against_N_pm_per_MV_per_cm": 0.29, "shift_against_N_pm_per_percent_of_strain": 0.48}, "Ca": {"coordination": 4.0, "bond_A": 2.272, "bader_charge_e": 1.44, "born_charge_11_33_e": [2.23, 2.29], "shift_against_N_pm_per_MV_per_cm": 0.39, "shift_against_N_pm_per_percent_of_strain": 2.36}, "Zr": {"coordination": 3.9, "bond_A": 2.059, "bader_charge_e": 2.26, "born_charge_11_33_e": [3.86, 4.03], "shift_against_N_pm_per_MV_per_cm": 0.41, "shift_against_N_pm_per_percent_of_strain": 1.69}, "N": {"coordination": 3.6, "bond_A": 1.984, "bader_charge_e": -1.7, "born_charge_11_33_e": [-2.81, -2.93]}}, "mean_stress_in_the_plane_GPa": -5.2, "effective_polar_frequency_11_33_per_cm": [499, 454], "ions'_part_of_the_permittivity_33": {"linear": 7.16, "between fields of ±1 MV/cm": 7.17}, "with_the_ions_clamped": {"e33_C_per_m2": -0.92, "C33_GPa": 372}, "ions'_part_of_e33_C_per_m2": {"linear": 1.84, "between strains of ±0.5%": 1.84}}}}, "changes": {"from": "GaN with Ca on 16.7% of the cation sites and Zr on 16.7% of the cation sites, as a (0001) film at 0% biaxial strain", "the wurtzite phase's static permittivity along c": {"r²SCAN+rVV10": -1.11, "r²SCAN": -1.22, "PBEsol": -1.2, "LDA": -1.13, "methods_agree_on_the_sign": "yes"}, "the wurtzite phase's e33, in C/m²": {"r²SCAN+rVV10": -0.57, "r²SCAN": -0.54, "PBEsol": -0.59, "LDA": -0.64, "methods_agree_on_the_sign": "yes"}, "the wurtzite phase's d33 with its plane clamped, in pm/V": {"r²SCAN+rVV10": -3.35, "r²SCAN": -3.11, "PBEsol": -3.61, "LDA": -3.8, "methods_agree_on_the_sign": "yes"}, "the wurtzite phase's thickness coupling kt², in %": {"r²SCAN+rVV10": -4.8, "r²SCAN": -4.1, "PBEsol": -4.9, "LDA": -5.7, "methods_agree_on_the_sign": "yes"}, "the wurtzite phase's C33, in GPa": {"r²SCAN+rVV10": 41, "r²SCAN": 40, "PBEsol": 41, "LDA": 46, "methods_agree_on_the_sign": "yes"}}, "r²SCAN+rVV10_structure_of_the_wurtzite_phase": {"cell_A": [[9.865, 0.0, 0.0], [0.0, 11.392, 0.0], [0.0, 0.0, 10.796]], "fractional_positions": {"Ga": "0.9975 0.0093 0.9925; 0.1685 0.2426 0.9984; 0.0021 0.1570 0.2454; 0.9953 0.0084 0.5025; 0.1571 0.2577 0.5038; 0.9973 0.1705 0.7462; 0.1643 0.4155 0.7438; 0.9889 0.6703 0.2650; 0.1582 0.9278 0.2585; 0.9933 0.4990 0.5159; 0.9889 0.6675 0.7425; 0.1606 0.9188 0.7460; 0.3305 0.1671 0.2579; 0.5075 0.4076 0.2582; 0.5108 0.2506 0.4962; 0.3308 0.4964 0.0159; 0.4998 0.7428 0.9939; 0.5131 0.9235 0.2611; 0.5164 0.7530 0.5029; 0.5059 0.9050 0.7408; 0.8342 0.2449 0.9880; 0.6724 0.1577 0.2582; 0.6751 0.9980 0.5035; 0.8358 0.2454 0.5027; 0.6706 0.1652 0.7356; 0.8322 0.4118 0.7428; 0.6582 0.4968 0.9955; 0.8357 0.9225 0.2595; 0.6800 0.4996 0.5059; 0.8317 0.7570 0.5094; 0.6710 0.6647 0.7413; 0.8409 0.9246 0.7455", "Ca": "0.1651 0.4014 0.2503; 0.3380 0.9935 0.0108; 0.3423 0.0081 0.4816; 0.3308 0.1550 0.7389; 0.5081 0.4148 0.7529; 0.3370 0.6820 0.7700; 0.6668 0.0030 0.9879; 0.8097 0.7570 0.9871", "Zr": "0.9950 0.4945 0.9880; 0.1403 0.7594 0.0099; 0.1621 0.7547 0.5008; 0.5045 0.2523 0.0094; 0.3368 0.6737 0.2327; 0.3359 0.4953 0.4972; 0.8323 0.4078 0.2514; 0.6707 0.6685 0.2558", "N": "0.9963 0.9972 0.1833; 0.1653 0.2193 0.1755; 0.9987 0.1697 0.4312; 0.1514 0.4249 0.4558; 0.0028 0.0094 0.6824; 0.1436 0.2604 0.6815; 0.0022 0.1739 0.9318; 0.1749 0.4123 0.9429; 0.9824 0.5147 0.1815; 0.1486 0.7572 0.2080; 0.9869 0.6602 0.4460; 0.1394 0.9173 0.4338; 0.9962 0.5005 0.6996; 0.1398 0.7564 0.6863; 0.9990 0.6586 0.9234; 0.1496 0.9165 0.9296; 0.3375 0.9967 0.2308; 0.5072 0.2437 0.2065; 0.3292 0.2096 0.4320; 0.5241 0.4176 0.4377; 0.3327 0.9615 0.6864; 0.5185 0.2383 0.6673; 0.3366 0.1811 0.9476; 0.4902 0.4227 0.9656; 0.3547 0.4986 0.2022; 0.5119 0.7632 0.1816; 0.3451 0.6740 0.4314; 0.5332 0.9037 0.4342; 0.3156 0.5000 0.6796; 0.5236 0.7473 0.6739; 0.3184 0.6662 0.9979; 0.5020 0.8866 0.9177; 0.6731 0.0004 0.2021; 0.8358 0.2394 0.1776; 0.6753 0.1639 0.4375; 0.8392 0.4123 0.4437; 0.6724 0.9986 0.6860; 0.8357 0.2497 0.6833; 0.6704 0.1897 0.9163; 0.8192 0.4116 0.9326; 0.6652 0.4950 0.1843; 0.8369 0.7576 0.2053; 0.6781 0.6629 0.4448; 0.8391 0.9187 0.4439; 0.6937 0.5087 0.6787; 0.8327 0.7561 0.6914; 0.6354 0.6444 0.9213; 0.8551 0.9312 0.9187"}}, "run_times": ["one phase's search with PET-MAD, and its r²SCAN+rVV10 relaxations in our DFT code, 2 runs (96 atoms): 200 to 273 s each on 8 vCPUs (AMD EPYC).", "one phase's r²SCAN+rVV10 relaxations in our DFT code as a clamped film, with starts and steps from PET-MAD (96 atoms): 472 s on 8 vCPUs (Intel Xeon).", "r²SCAN+rVV10 relaxations and responses to fields and strains, for 1 phase, in our DFT code (96 atoms): 134 s on one H100.", "the phases relaxed again in r²SCAN, in our DFT code, with steps from PET-MAD (96 atoms): 133 s on 8 vCPUs (Intel Xeon).", "r²SCAN relaxations and responses to fields and strains, for 1 phase, in our DFT code (96 atoms): 92 s on one H100.", "the phases relaxed again in PBEsol, in our DFT code, with steps from PET-MAD (96 atoms): 239 s on 8 vCPUs (Intel Xeon).", "PBEsol relaxations and responses to fields and strains, for 1 phase, in our DFT code (96 atoms): 75 s on one H100.", "the phases relaxed again in LDA, in our DFT code, with steps from PET-MAD (96 atoms): 167 s on 8 vCPUs (AMD EPYC).", "LDA relaxations and responses to fields and strains, for 1 phase, in our DFT code (96 atoms): 91 s on one H100.", "HSE06 single points in our DFT code, with a search for lower electronic states (96 atoms): 13 s on one H100."]}